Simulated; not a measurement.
{"fragment": "TiBr", "formula": "TiBr", "covered_by": "Al(CH3)*, 8 in the cell, or 5.7 a nm²", "face": "Al₃Ti(110)", "about": "Part of a network of reactions for the thermal atomic layer deposition of Al3Ti on itself. The slab was cut from the crystal at rev-vdW-DF2's lattice (a = 3.833, c = 8.610 Å), and is 8.1 Å thick, with its lowest 57% of atoms held and Al outermost. In rev-vdW-DF2 it had the lowest surface energy of 23 endings of 9 low-index faces that aren't polar, each in its smallest cell, at chemical potentials midway between those of the film's equilibria with its two neighbouring solids. In rev-vdW-DF2's tests of this slab with Cl, CO and an adatom, a finer k-mesh than the energies' moved an energy of adsorption by up to 0.03 eV (1.9%), a wider cell (where the site was the same) by 0.007 eV (0.5%), and more held layers by 0.07 eV (4.5%), where the percentages are of those energies' mean size.", "method": "Plane-wave PAW DFT in our DFT code. rev-vdW-DF2 made the structures and vibrations, from starts that learned potentials proposed, and r²SCAN+rVV10, optB88-vdW and RPBE are single points on those structures. optB88-vdW is close kin to rev-vdW-DF2, so their agreement shows little. RPBE has no dispersion, so it binds large fragments too weakly, to the slab and to each other. A star marks what is adsorbed. Energies are electronic, with no zero-point energy unless they say so. PET-MAD ran with D3 dispersion. The slab is Al66Ti18, with its lowest 48 atoms held, in a cell of 1.40 nm² by 25 Å, with a dipole correction. Its k-mesh is 2×2 shifted for structures and 3×3 shifted for energies, which are extrapolated from a Gaussian smearing of 0.2 eV. Each energy had a search for lower electronic states. rev-vdW-DF2's also tested for a magnet, and the other methods have spin only where it found one. In a bond or a structure the slab's atoms are marked (s) and the layer's (l), and z is from the slab's highest atom under the layer alone. Atoms count as bonded within 1.22 times the sum of their covalent radii plus 0.1 Å, and hollows of different stacking aren't told apart. Wavenumbers are with the slab held still, so by the reduced mass the stretch of a bond to one of its atoms is too low, by up to about half where that atom is much the lighter. The layer is held still too, so the stretch of a heavy atom's bond to one of its light atoms can be several times too low. The layer's copies are spectators, and whatever the equation names is added to them. Every structure has that same count, which stay whole on the slab but are arranged anew, and its energy is taken against the layer alone, as its own search arranged it, which needn't be the lowest way. What is added can squeeze the spectators into the rest of a small cell, which can cost more than on a wide face at this coverage. Only a metal atom that is added, bare or in a complex, may bond to spectators, and not if one of its ligands is their like. Any other bond to one counts as another species, and so as another step. Whether such a layer would form, or last at a process's temperature, isn't tested here.", "the_layer_alone_in_rev-vdW-DF2": {"copies_by_their_bonds": {"Al to 5 Al": 3, "Al to 4 Al and 1 Ti": 2, "Al to 2 Al": 2, "Al to 3 Al and 1 Ti": 1}, "contacts_of_bonding_length_between_copies": {"Al–Al": 6}}, "known_errors": ["Against 9 binding energies of H, O and small molecules on Ru, Rh and Ir, derived from measurements, the mean absolute error was 0.33 eV (29% of the mean size) in rev-vdW-DF2, 0.49 (43%) in r²SCAN+rVV10, 0.33 (29%) in optB88-vdW and 0.29 (25%) in RPBE. In rev-vdW-DF2, all of them were too strong. RPBE's error is mostly that of NH₃ and two alkanes, which it binds too weakly or not at all. In rev-vdW-DF2, 7 differences between them of over 0.2 eV (0.61 on average) were 25% off, and 100% had the right sign. So rev-vdW-DF2 missed our pass mark (0.2 eV and 25%, with differences under 50% off and 85% right in sign). Trends between faces are barely tested. No measured case had a halogen, a precursor or a large ligand, or was on Mo or a compound.", "In all 26 whole reactions that were checked against tabulated enthalpies (of metal halides, carbonyls and RuO₄), all four methods put the way from the gaseous precursor to the film too far uphill, by a mean 1.6 to 1.9 eV a molecule (47% to 57% of the mean size). Their spread doesn't show this error, and how it's shared among the steps is unknown.", "That check is of clean faces. Among spectators only two values were checked, water's binding among O on Ru and CO's barrier to burning among O on Rh (with 0.44 of a layer, against the measured 0.5), and the mean absolute error was 0.18 eV (20% of the mean size) in rev-vdW-DF2, 0.33 (37%) in r²SCAN+rVV10, 0.18 (21%) in optB88-vdW and 0.27 (30%) in RPBE. These are too few for a pass.", "A lower arrangement may exist. A fragment that is no step's reactant has seldom had such a start.", "Of 161 random states and tops on covered faces, a search twice as long from another seed found one lower by over 0.1 eV for 29 (18%), by 1.12 eV at most, and only a higher one for 25. It found one for 1 of the 2 that had none.", "In 14 random cases with no spin in the narrower cells, VASP's r²SCAN+rVV10 gave the saddles' heights over their two ends within 0.008 eV of this program's on average (1.0% of their mean size), and 0.04 eV at worst."], "search": "The learned potential PET-MAD relaxed 68 starts, and then 48 changes to the lowest. Some were set aside, as a spectator broke up (3 starts); it bonded to a spectator (2 starts). Another learned potential relaxed the lowest again. DFT relaxed 5 of the proposed structures.", "reaction": "Ti(solid) + HBr(g) → TiBr* + 0.5 H2(g)", "its_energy_eV": {"covered": {"rev-vdW-DF2": -2.3, "r²SCAN+rVV10": -2.42, "optB88-vdW": -2.39, "RPBE": -1.71, "range": "0.71 eV, 32% of their mean size (0.12 eV without RPBE)", "signs": "agree"}, "clean": {"rev-vdW-DF2": -1.6, "r²SCAN+rVV10": -1.99, "optB88-vdW": -1.68, "RPBE": -1.57}}, "rise_from_the_clean_face_eV": {"rev-vdW-DF2": -0.7, "r²SCAN+rVV10": -0.43, "optB88-vdW": -0.71, "RPBE": -0.14, "range": "0.57 eV, 115% of their mean size (0.28 eV without RPBE)", "signs": "agree"}, "in_rev-vdW-DF2": {"bonded": "Ti to 5 Al; Ti to a spectator's Al (×2)", "bonded_on_the_clean_face": "Ti to 5 Al", "bonds_to_the_slab_Å": {"Ti1–Al(s)": [2.71, 2.74, 2.75, 2.77, 2.78]}, "own_bonds_Å": {"Ti1–Br2": 2.37}, "bader_charge_e": 0.3, "bader_charges_e": {"Ti1": 0.86, "Br2": -0.56}, "work_function_eV": {"the_layer_alone": 4.33, "with_it": 4.63}, "wavenumbers_cm-1": "35 47 108 206 212 341", "to_the_nearest_spectators_Å": ["Ti1–Al(l) 2.81", "Ti1–Al(l) 2.89", "Ti1–Al(l) 4.13"], "structure_Å": "Ti1 0.00 0.00 1.19; Br2 0.15 0.26 3.55; Al(s) 0.03 -0.02 -1.52; Al(s) 1.33 -2.09 -0.07; Al(s) -1.29 2.03 -0.12; Al(s) -1.32 -2.11 -0.03; Al(s) 1.38 2.00 -0.11; Al(l) 2.81 -0.10 1.23; Al(l) -2.88 0.01 1.20; Al(l) -2.69 -2.97 2.18"}, "doubts": ["Some of these results are doubtful; see the notes after them."], "notes_on_the_results": {"doubts": ["TiBr* on the clean face had the program's warning on its electronic state: unconfirmed state."]}, "run_times": ["a search for a fragment's layers with the learned potential PET-MAD (194 atoms): 8,854 s on 16 vCPUs (AMD EPYC).", "anneals by molecular dynamics, and relaxations with a learned potential, and not DFT (124 atoms): 138 s on one shared H100.", "relaxations with a learned potential, and not DFT, 2 runs (124 to 126 atoms): 2 s each on one shared H100.", "rev-vdW-DF2 relaxation of a slab in our DFT code, 10 runs (124 to 126 atoms): 171 to 532 s each on 16 vCPUs (AMD EPYC, Intel Xeon).", "rev-vdW-DF2 single point on a slab in our DFT code, with a search for lower electronic states, 6 runs (124 to 126 atoms): 39 to 413 s each on 16 vCPUs (AMD EPYC, Intel Xeon).", "a search for a fragment's poses with the learned potential PET-MAD (86 atoms): 97 s on 16 vCPUs (AMD EPYC).", "a search for a fragment's poses among spectators with the learned potential PET-MAD (126 atoms): 791 s on 16 vCPUs (AMD EPYC).", "r²SCAN+rVV10 single point on a slab in our DFT code, with a search for lower electronic states, 3 runs (124 to 126 atoms): 116 to 381 s each on 16 vCPUs (AMD EPYC, Intel Xeon).", "optB88-vdW single point on a slab in our DFT code, with a search for lower electronic states, 3 runs (124 to 126 atoms): 47 to 126 s each on 16 vCPUs (AMD EPYC, Intel Xeon).", "RPBE single point on a slab in our DFT code, with a search for lower electronic states, 3 runs (124 to 126 atoms): 37 to 58 s each on 16 vCPUs (AMD EPYC, Intel Xeon).", "rev-vdW-DF2 force constants of an adsorbate by finite differences in our DFT code (126 atoms): 487 s on 16 vCPUs (Intel Xeon)."]}